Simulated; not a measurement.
{"formula": "C16H14S2", "space_group": "P-1", "property": "band gap", "method": {"name": "HSE06, without phonons or spin–orbit coupling, but for the values that name the coupling", "program": "dft", "known_error": "In our tests on crystals of molecules or rare-gas atoms, HSE06's gap was 2 to 4.6 eV narrower than our G₀W₀'s and 3.8 narrower than one measured band gap, though 0.3 above one edge of absorption."}, "notes": ["Coordinates of k are in the reciprocal axes of the conventional cell."], "structure": {"cell": {"a": 5.973, "b": 9.085, "c": 11.066, "alpha": 79.02, "beta": 77.1, "gamma": 89.62}, "sites": [["C", "2i", 0.0411, 0.0379, 0.1934], ["C", "2i", 0.0512, 0.054, 0.3308], ["C", "2i", 0.0861, 0.7939, 0.2414], ["C", "2i", 0.0947, 0.809, 0.379], ["C", "2i", 0.1166, 0.0871, 0.6154], ["C", "2i", 0.1254, 0.1031, 0.7527], ["C", "2i", 0.2168, 0.5009, 0.819], ["C", "2i", 0.2343, 0.5301, 0.6731], ["C", "2i", 0.2535, 0.9339, 0.1875], ["C", "2i", 0.2618, 0.9501, 0.3246], ["C", "2i", 0.3647, 0.6474, 0.802], ["C", "2i", 0.3832, 0.6775, 0.6553], ["C", "2i", 0.3934, 0.415, 0.3613], ["C", "2i", 0.4095, 0.444, 0.2155], ["C", "2i", 0.4406, 0.4096, 0.8021], ["C", "2i", 0.4579, 0.4378, 0.6559], ["H", "2i", 0.0387, 0.1597, 0.3642], ["H", "2i", 0.0611, 0.4701, 0.8926], ["H", "2i", 0.1019, 0.6908, 0.2046], ["H", "2i", 0.1167, 0.7167, 0.4536], ["H", "2i", 0.0907, 0.5191, 0.6292], ["H", "2i", 0.2652, 0.0961, 0.5364], ["H", "2i", 0.279, 0.1213, 0.786], ["H", "2i", 0.2376, 0.3808, 0.4341], ["H", "2i", 0.2697, 0.4304, 0.1696], ["H", "2i", 0.3606, 0.7857, 0.5977], ["H", "2i", 0.4003, 0.9447, 0.1075], ["H", "2i", 0.4181, 0.972, 0.3545], ["H", "2i", 0.4632, 0.3036, 0.862], ["H", "2i", 0.4943, 0.3528, 0.5975], ["S", "2i", 0.0231, 0.1837, 0.0644], ["S", "2i", 0.321, 0.7738, 0.9079]], "relaxed_in": "r²SCAN+rVV10", "starting_structure": "a measured one from the Crystallography Open Database"}, "values": {"band_gap_eV": 4.23, "gap_type": "direct", "valence_top_at": "zone-boundary point k = (0.5, 0.5, 0.5)", "conduction_bottom_at": "zone-boundary point k = (0.5, 0.5, 0.5)", "least_direct_gap_eV": 4.23, "band_gap_with_spin_orbit_eV": 4.23}, "ground_state": {"method": "r²SCAN+rVV10", "program": "dft", "energy_above_hull_meV_per_atom": 484, "band_gap_eV": 3.25, "magnetic_order": "none"}, "notes_on_the_results": {"notes": ["Spin–orbit coupling doesn't change the gap in r²SCAN on this structure, and so is taken not to change HSE06's.", "The remaining notes are on the crystal's structure and ground state.", "Its volume ends 7% smaller than in the measured structure from which it began. The calculation leaves out thermal and zero-point expansion."]}, "run_times": {"this_property": ["HSE06 single point with band energies (64 atoms, 12 k-points, bands at 4 k-points): 59 s on 32 vCPUs (Intel Xeon).", "r²SCAN single point, 2 runs (64 atoms): 8 s (20 k-points) and 24 s (72 k-points) on 16 vCPUs (Intel Xeon).", "r²SCAN single point with band energies, 2 runs (64 atoms, 20 k-points): 10 s (bands at 7 k-points) and 27 s (bands at 79 k-points) on 16 vCPUs (Intel Xeon).", "r²SCAN+SOC single point with band energies (64 atoms, 20 k-points, with a search for the band edges over many further k-points): 65 s on 16 vCPUs (Intel Xeon).", "Together these used 67 vCPU-minutes.", "Of these, the runs added for a study of the band edges with spin–orbit coupling (methods run: r²SCAN, r²SCAN+SOC) used 36 vCPU-minutes.", "A calculation may also rest on runs that weren't added for it."]}}